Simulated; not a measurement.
{"formula": "Na2PbNiCl6", "space_group": "R3", "property": "band gap", "method": {"name": "HSE06, without phonons or spin–orbit coupling, but for the values that name the coupling", "program": "dft", "known_error": "In our tests on 44 magnetic insulators of 3d metals, HSE06 missed the measured gap, mostly an edge of absorption, by 0.7 eV on average, and was usually too wide."}, "notes": ["Whether the gap is direct is judged in the zone of the magnetic cell, which is twice as large as the crystal's primitive cell and folds its bands.", "Excitations within a partly filled d shell can absorb light far below this gap.", "That is with the moments along c, and is only an estimate, since a magnet's band edges may be other states in the two methods.", "The remaining notes are on the crystal's structure and ground state.", "r²SCAN+U+rVV10 can choose the wrong magnetic order, or give one to a crystal that really has none."], "structure": {"cell": {"a": 6.787, "c": 18.202}, "sites": [["Na", "3a", 0, 0, 0], ["Na", "3a", 0, 0, 0.4885], ["Pb", "3a", 0, 0, 0.1959], ["Ni", "3a", 0, 0, 0.6875], ["Cl", "9b", 0.0227, 0.3774, 0.4259], ["Cl", "9b", 0.0484, 0.665, 0.2712]], "relaxed_in": "r²SCAN+U+rVV10 (U = 2.4 eV on Ni)", "starting_structure": "a calculated one from the Alexandria database"}, "values": {"band_gap_eV": 3.78, "gap_type": "direct", "least_direct_gap_eV": 3.78, "band_gap_with_spin_orbit_eV": 3.68, "sizes_of_the_largest_moments_within_atomic_spheres_μB": {"Ni": 1.7}}, "ground_state": {"method": "r²SCAN+U+rVV10", "program": "dft", "energy_above_hull_meV_per_atom": 68, "band_gap_eV": 2.91, "band_gap_with_spin_orbit_eV": 2.81, "magnetic_order": "antiferromagnetic"}, "notes_on_the_results": {"notes": ["The gap with spin–orbit coupling is HSE06's, less the 0.10 eV that the coupling takes from the gap in r²SCAN+U+rVV10 on this structure."]}, "run_times": {"this_property": ["HSE06 single point with band energies (20 atoms, 18 k-points, bands at 8 k-points, spin-polarised): 3.0 min on 16 vCPUs (Intel Xeon)."]}}